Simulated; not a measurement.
{"formula": "La7Rh17P12", "space_group": "C2/m", "property": "electric field gradients and quadrupole couplings", "method": {"name": "r²SCAN", "program": "dft", "known_error": "In our tests on 74 crystals, 83 quadrupole couplings of various elements lay typically 10% from the measured ones, and within 25% four times in five, though small ones can be far off."}, "notes": ["The gradients are for atoms at rest. Vzz is the tensor's principal value of largest size. A coupling is the size of eQVzz/h, for the isotope's tabulated quadrupole moment Q (Stone, IAEA, INDC(NDS)-0833, 2021). A site's number counts its element's sites in the structure's order."], "structure": {"cell": {"a": 24.106, "b": 3.978, "c": 13.527, "beta": 111.46}, "sites": [["La", "2a", 0, 0, 0], ["La", "4i", 0.0843, 0, 0.7572], ["La", "4i", 0.1319, 0, 0.5001], ["La", "4i", 0.2648, 0, 0.808], ["Rh", "2c", 0, 0, 0.5], ["Rh", "4i", 0.0443, 0, 0.2416], ["Rh", "4i", 0.1633, 0, 0.2827], ["Rh", "4i", 0.2051, 0, 0.9888], ["Rh", "4i", 0.2792, 0, 0.5725], ["Rh", "4i", 0.3377, 0, 0.3082], ["Rh", "4i", 0.3869, 0, 0.0415], ["Rh", "4i", 0.4045, 0, 0.849], ["Rh", "4i", 0.4734, 0, 0.6271], ["P", "4i", 0.1336, 0, 0.0799], ["P", "4i", 0.263, 0, 0.3851], ["P", "4i", 0.311, 0, 0.1131], ["P", "4i", 0.3842, 0, 0.6733], ["P", "4i", 0.441, 0, 0.4279], ["P", "4i", 0.4872, 0, 0.1715]], "relaxed_in": "r²SCAN", "starting_structure": "a guess, made by putting other elements into another crystal's structure, and relaxing or resizing it with learned potentials"}, "values": {"sites": {"La1": {"Vzz_1e21_V_per_m2": -12.5, "asymmetry": 0.21, "Vzz_axis": "at 41° to its shortest bond (to P)", "isotope": "139La", "quadrupole_coupling_size_MHz": 62.1, "highest_NQR_line_MHz": 13.2}, "La2": {"Vzz_1e21_V_per_m2": 3.73, "asymmetry": 0.35, "Vzz_axis": "at 42° to its shortest bond (to P)", "isotope": "139La", "quadrupole_coupling_size_MHz": 18.6, "highest_NQR_line_MHz": 3.93}, "La3": {"Vzz_1e21_V_per_m2": -4.27, "asymmetry": 0.69, "Vzz_axis": "towards a neighbouring Rh", "isotope": "139La", "quadrupole_coupling_size_MHz": 21.3, "highest_NQR_line_MHz": 4.33}, "La4": {"Vzz_1e21_V_per_m2": 5.25, "asymmetry": 0.79, "Vzz_axis": "towards a neighbouring Rh", "isotope": "139La", "quadrupole_coupling_size_MHz": 26.1, "highest_NQR_line_MHz": 5.23}, "Rh1": {"Vzz_1e21_V_per_m2": -2.88, "asymmetry": 0.02}, "Rh2": {"Vzz_1e21_V_per_m2": -2.85, "asymmetry": 0.41}, "Rh3": {"Vzz_1e21_V_per_m2": 2.23, "asymmetry": 0.52}, "Rh4": {"Vzz_1e21_V_per_m2": 4.63, "asymmetry": 0.28}, "Rh5": {"Vzz_1e21_V_per_m2": -1.64, "asymmetry": 0.7}, "Rh6": {"Vzz_1e21_V_per_m2": 21.8, "asymmetry": 0.16}, "Rh7": {"Vzz_1e21_V_per_m2": -2.41, "asymmetry": 0.71}, "Rh8": {"Vzz_1e21_V_per_m2": -5.3, "asymmetry": 0.1}, "Rh9": {"Vzz_1e21_V_per_m2": -2.33, "asymmetry": 0.63}, "P1": {"Vzz_1e21_V_per_m2": -2.48, "asymmetry": 0.3}, "P2": {"Vzz_1e21_V_per_m2": -2.63, "asymmetry": 0.29}, "P3": {"Vzz_1e21_V_per_m2": 2.01, "asymmetry": 0.76}, "P4": {"Vzz_1e21_V_per_m2": -4.12, "asymmetry": 0.03}, "P5": {"Vzz_1e21_V_per_m2": -1.44, "asymmetry": 0.46}, "P6": {"Vzz_1e21_V_per_m2": 0.99, "asymmetry": 0.5}}}, "ground_state": {"method": "r²SCAN", "program": "dft", "energy_above_hull_meV_per_atom": 0, "magnetic_order": "none"}, "notes_on_the_results": {"notes": ["At Rh1, Rh2, Rh3, Rh4, Rh5, Rh6, Rh7, Rh8, Rh9, P1, P2, P3, P4, P5 and P6, a coarser mesh of k-points may change the gradient by up to a quarter, or by 0.04 × 10²¹ V/m² where it is small."]}, "run_times": {"this_property": ["r²SCAN single point with electric field gradients, 2 runs (36 atoms): 73 s (135 k-points) and 1.9 min (180 k-points) on 16 vCPUs (Intel Xeon)."]}}